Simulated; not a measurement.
{"formula": "HgSe", "space_group": "F-43m", "property": "the optical frequencies, with the atoms that move in each", "method": {"name": "lattice dynamics at Γ, starting from the crystal as relaxed in r²SCANh", "program": "our DFT code", "run_in": "r²SCANh", "as_run": ["Our DFT code calculated the vibrations at Γ from displacements in r²SCANh, for the relaxed crystal. No second code here has checked a metal's vibrations in a hybrid."], "in_general": "The harmonic frequencies at the zone centre of the primitive cell are calculated in the ground state's own method and magnetic order, for a metal or an insulator. They leave out the longitudinal shift, anharmonicity and the rest of the zone, so they can't show that a crystal is stable. Against 15 or more crystals' measurements, r²SCAN's and HSE06's highest frequency was typically 2 or 3% off, more if soft. Our DFT code gives the force constants, or VASP the forces on displaced atoms, from which our own scripts take them. The scripts impose the crystal's symmetry and the acoustic sum rule, and find the modes."}, "notes": ["Our DFT code calculated the vibrations at Γ from displacements in r²SCANh, for the relaxed crystal. No second code here has checked a metal's vibrations in a hybrid."], "structure": {"cell": {"a": 6.164}, "sites": [["Hg", "4a", 0, 0, 0], ["Se", "4c", 0.25, 0.25, 0.25]], "relaxed_in": "r²SCANh", "starting_structure": "a measured one from the Crystallography Open Database"}, "values": {"lowest_optical_vibration_at_Γ_in_cm⁻¹": 117, "highest_vibration_at_Γ_without_the_longitudinal_shift_in_cm⁻¹": 117}, "notes_on_the_results": {"notes": ["Optical vibrations at Γ in cm⁻¹: 117 (×3). Its kinetic energy is 72% Se and 28% Hg.", "Each element's frequency in cm⁻¹, if one of its atoms moved in every primitive cell, all in step, with the other atoms held, as a root mean square over sites and directions: Hg 62 and Se 99. The root mean square of all the frequencies at Γ, with the three acoustic ones as zero, is 83 cm⁻¹."]}, "run_times": {"this_calculation": ["Our DFT code, r²SCANh finite-difference Γ-point phonons with their ground state (2 atoms, 15×15×15 k-mesh): 3.9 min on 32 vCPUs (Intel Xeon).", "Our DFT code, r²SCAN single point with band energies, 3 runs (2 atoms, 9×9×9 k-mesh): from 2 s (bands at 2 k-points) to 8 s (bands at 376 k-points) on 4 vCPUs (Intel Xeon), summing to 14 s.", "Together these used 2.1 vCPU-hours."]}}